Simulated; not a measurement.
{"formula": "Zr5TiIn3", "space_group": "P6_3/mcm", "property": "relaxed structure and formation energy", "method": {"name": "r²SCAN", "program": "dft", "known_error": "On alloys and other crystals with few anions or none in our tests, it missed measured formation enthalpies by 0.05 eV per atom and volumes by 1.5% on average. Its competing phases and elements may have used any of our builds. Put on one zero, their energies agreed within 0.13 meV per atom in nine of ten, but about one magnetic run in fifty ended in another state."}, "notes": ["A learned potential took the relaxation's first steps, and DFT finished it. No distortion of lower symmetry was looked for, except any that an order of spins or orbitals brings, so the crystal may be unstable against one.", "The hull is built from a list of measured and predicted phases of these elements, in the same method. Most of those were relaxed by a learned potential and then loosely by DFT, which in a few left the potential's cell as it was.", "In our tests the cohesive energies of 22 transition metals missed by 0.4 eV per atom on average, and a compound carries its elements' errors in proportion.", "The states at the Fermi level are averaged over about 0.1 eV.", "A label such as Zr1 counts that element's sites, in the structure's order.", "The formation energy is relative to ω-Zr (lower in r²SCAN than its usual form), ω-Ti (lower in r²SCAN than its usual form) and tetragonal In.", "Our list of phases has no other structure of this formula, so none was compared.", "r²SCAN can give a metal moments that are too large, or that the real one lacks, and can choose the wrong order."], "caution": "Some of these results are doubtful; see the notes after them.", "values": {"formation_energy_eV_per_atom": -0.314, "energy_above_hull_meV_per_atom": 21, "cohesive_energy_eV_per_atom": 4.79, "band_gap_eV": 0.0, "states_at_fermi_level_per_eV_per_atom": 0.83, "unenhanced_sommerfeld_coefficient_mJ_per_K2_per_mol_of_atoms": 1.95, "density_g_per_cm3": 7.13, "volume_Å3_per_atom": 21.96, "magnetic_order": "antiferromagnetic", "kind_of_order_is_decided_in_this_method": false, "net_moment_μB_per_formula_unit": 0.0, "dimensions_of_bonding": 3, "is_polar": false, "nearest_neighbours_Å": {"Zr–In": 2.89, "Ti–Ti": 3.01, "Zr–Zr": 3.01}, "neighbours": {"Zr1": "8 Zr (2 at 3.01 and 6 at 3.32 Å) and 6 In at 3.23 Å", "Zr2": "5 In (2 at 2.89, 1 at 2.94 and 2 at 3.02 Å), 2 Ti at 3.16 Å and 4 Zr at 3.32 Å", "Ti": "2 Ti at 3.01 Å, 6 Zr at 3.16 Å and 6 In at 3.34 Å", "In": "9 Zr at 2.89 to 3.23 Å and 2 Ti at 3.34 Å"}, "lowest_mixture_of_other_formulas": [{"formula": "Zr5In3", "space_group": "I4/mcm", "share_of_atoms": 0.667, "formation_energy_eV_per_atom": -0.375, "structure_is_by_analogy": true}, {"formula": "Zr3In", "space_group": "Pm-3m", "share_of_atoms": 0.185, "formation_energy_eV_per_atom": -0.298, "structure_is_from": "the Materials Project"}, {"formula": "Ti3In", "space_group": "I4/mmm", "share_of_atoms": 0.148, "formation_energy_eV_per_atom": -0.197, "structure_is_from": "the Materials Project"}], "energy_above_that_mixture_meV_per_atom": 21}, "structure": {"cell": {"a": 8.707, "c": 6.022}, "sites": [["Zr", "4d", "1/3", "2/3", 0], ["Zr", "6g", 0.3197, 0, 0.25], ["Ti", "2b", 0, 0, 0], ["In", "6g", 0.657, 0, 0.25]], "relaxed_in": "r²SCAN", "before_relaxation": {"source": "a calculated one from the Alexandria database", "space_group": "P6_3/mcm", "cell": {"a": 8.737, "c": 5.997}, "sites": [["Zr", "4d", "1/3", "2/3", 0], ["Zr", "6g", 0.3283, 0, 0.25], ["Ti", "2b", 0, 0, 0], ["In", "6g", 0.6651, 0, 0.25]]}}, "notes_on_the_results": {"notes": ["The magnetic order is undecided, since the lowest states are too close to rank with confidence."]}, "run_times": {"relaxation_and_ground_state": ["The learned potential PET-MAD, first guess at the structure, which DFT may not use (18 atoms): 17 s on 4 vCPUs (AMD EPYC).", "r²SCAN single point, 3 runs (18 atoms): from 20 s (96 k-points, light settings) to 36 s (96 k-points, spin-polarised, light settings) on 4 vCPUs (Intel Xeon), summing to 79 s.", "r²SCAN single point, 8 runs (spin-polarised): from 14 s (18 atoms, 96 k-points, light settings) to 72 s (36 atoms, 162 k-points) on 16 vCPUs, summing to 4.6 min.", "r²SCAN relaxation, 3 runs (spin-polarised, 5 steps): from 28 s (18 atoms, 175 k-points) to 89 s (36 atoms, 60 k-points) on 16 vCPUs, summing to 2.5 min.", "r²SCAN single point with band energies (36 atoms, 162 k-points, bands at 84 k-points, spin-polarised): 4.9 min on 16 vCPUs (Intel Xeon).", "Together these used 3.3 vCPU-hours."]}}